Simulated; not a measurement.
{"material": "amorphous SiO₂/largely crystalline HfO₂ with an oxide layer of 50% Dy and 50% Li", "family": "dipole layers between amorphous silica and largely crystalline hafnia", "design": {"dopant": "Li", "codopant": "Dy", "share": 50}, "added_cations_1e14_per_cm2": {"Dy": 3.63, "Li": 3.63}, "method": "Learned potentials made this structure. NEP89 quenched the two films, and PET-MAD relaxed them, and then, with every mass set to 25 u, melted the middle of the stack at 5000 K, held it at 3200 K for 4.5 ps, cooled it to 1400 K in 9 ps and then to 100 K, and relaxed it. r²SCAN in our DFT code at 500 eV (PAW, Γ point, dipole correction) then relaxed it for up to 12 steps, towards 0.12 eV/Å. Atoms tagged 0 stayed where the potentials put them, and those tagged 2 moved as one body. The undoped stacks' and crystalline oxides' values were calculated beforehand in our DFT code, with the same PAW files. A threshold shift is the vacuum step of a blank, which is the same stack with a layer of HfO₂, less this stack's. The learned potential is poor for open 4f shells, so it melted Y in place of Dy, and only the DFT relaxation tells the two apart. There Dy is trivalent, with its 4f electrons held in the core, so their levels are left out of the gap.", "check_against_measurements": "This method missed its check: for six elements, differences between mean shifts were 0.32 V off, where 0.25 was allowed and predicting no change gives 0.44. That supports a large change's direction, and not its size. The other quantities are unchecked. Measured with Dy alone, in other stacks: about −0.25 V from a 1 nm cap, of which an unknown share reached the interface (Van Elshocht et al., Journal of Vacuum Science and Technology B 27, 209, 2009). No measured shift was compared for Li.", "limits": "There is no silicon channel, gate metal or fixed charge, and the layer was put at the interface by hand. The potentials have no explicit long-range electrostatics. PET-MAD's energies favour large dipoles more than r²SCAN's do, so it probably exaggerates differences between layers. The slab's free faces can set its gap. The melt's height is fixed by an assumed volume for each oxide, which the added thickness mostly repeats.", "note": "This is one small glass. Its step scatters from glass to glass by 0.6 to 1.2 V, depending on the layer, so only the mean of many is a prediction. A state's shares are as our DFT code divides it among the atoms, and another division would give other shares.", "caution": "Some of these results are doubtful; see the notes after them.", "zero_of_the_shifts": "The blank only adds HfO₂ to HfO₂, which should shift nothing, yet its vacuum step lies 0.26 ± 0.05 V from that of the stack with no layer, for an unknown cause. So the zero of these shifts is unsure by about that much, and those from the blank were mostly more negative than the measured ones.", "threshold_shift_of_all_cells_V": {"mean": -0.614, "standard_error": 0.071, "cells": 128, "mean_from_the_stack_with_no_layer": -0.349}, "r2SCAN": {"vacuum_step_hafnia_less_silica_eV": -0.604, "slab_gap_eV": 3.939, "highest_filled_state_shares": {"O": 0.95, "Si": 0.0, "Hf": 0.04, "Dy": 0.0, "Li": 0.0}, "lowest_empty_state_shares": {"O": 0.46, "Si": 0.0, "Hf": 0.52, "Dy": 0.02, "Li": 0.0}, "threshold_shift_V": -1.071, "largest_force_left_eV_per_angstrom": 0.102, "dopants": {"Dy": {"effective_coordination_number": 5.2, "oxygen_bond_angstrom": 2.271, "share_of_its_oxygens_on_Si": 0.29, "share_of_its_oxygens_on_Hf": 0.71}, "Li": {"effective_coordination_number": 2.59, "oxygen_bond_angstrom": 1.928, "share_of_its_oxygens_on_Si": 0.64, "share_of_its_oxygens_on_Hf": 0.45}}, "Si_O_Si_bridges": 41, "oxygens_on_one_Si": 14, "O_O_bonds": 0}, "structure_from_the_learned_potentials": {"cell_angstrom": [10.5, 10.5, 29.0], "elements": "O O O Si O O O Si Si Si O O O O Si O O O O O O O O O O Si Si O O O Si Si O Si O O Si O O O Si Si Si O Si O O Si O O O O O O O O Si O Si O O Si Si O Si O Si Si O Si O O O Hf O O Hf O O Hf O O O Hf O O Hf Hf Hf O O Hf Hf O O O Hf Hf O O O O O O O Hf O Hf Hf Hf O O O O O O O Hf O O Hf O O Hf O Hf O O O Hf Hf O Hf O O O O O O O O Hf Hf O O Dy Li Li O Li Dy O O O Dy O O O Dy Li", "tags": "1001110110101101100000101001101011100010000010100111001000101100001101112212211111121222211122112122221221111212122211112211211111112121122221211111111111111111", "positions_angstrom": [[4.664, 9.882, 11.49], [8.244, 7.063, 5.46], [1.873, 1.411, 7.279], [3.489, 5.321, 11.374], [6.592, 4.338, 18.049], [2.401, 6.208, 10.47], [1.326, 9.439, 7.548], [8.058, 7.793, 13.085], [9.77, 2.666, 9.907], [7.905, 9.722, 8.755], [7.481, 3.896, 12.1], [9.821, 8.393, 6.738], [7.378, 6.472, 12.25], [2.96, 5.533, 12.862], [4.308, 3.884, 6.668], [2.509, 0.878, 11.829], [5.926, 2.959, 10.189], [9.495, 9.501, 9.085], [7.973, 9.884, 5.545], [5.726, 4.216, 5.945], [7.394, 2.097, 5.812], [3.8, 10.243, 7.773], [6.619, 1.471, 12.347], [7.485, 3.846, 7.862], [7.318, 5.792, 9.64], [7.238, 3.66, 6.249], [0.405, 1.994, 7.028], [0.463, 2.367, 10.955], [0.357, 6.979, 17.323], [1.698, 5.361, 8.015], [6.0, 1.989, 13.795], [2.68, 9.256, 8.396], [3.446, 3.789, 10.78], [3.005, 9.852, 11.472], [8.404, 1.988, 10.472], [7.784, 0.582, 7.875], [1.443, 4.853, 6.485], [3.001, 4.612, 5.974], [5.068, 5.595, 11.15], [8.394, 4.509, 5.47], [8.338, 4.94, 8.72], [3.43, 1.327, 7.669], [1.965, 6.646, 8.954], [0.536, 7.417, 9.011], [6.146, 9.272, 11.252], [4.382, 4.26, 8.272], [9.434, 4.25, 9.703], [0.031, 8.687, 8.141], [7.431, 8.528, 7.717], [2.462, 9.631, 9.941], [4.845, 3.076, 13.461], [2.324, 8.729, 12.376], [0.649, 3.451, 6.392], [0.347, 5.81, 5.681], [7.061, 10.0, 10.105], [4.195, 2.248, 6.581], [9.213, 5.822, 5.996], [9.158, 5.789, 7.623], [6.458, 6.356, 10.875], [9.852, 1.128, 6.148], [9.021, 1.327, 16.343], [1.153, 1.739, 12.31], [8.248, 0.815, 6.321], [3.086, 7.684, 8.336], [8.273, 8.459, 6.302], [10.147, 2.132, 8.424], [1.709, 6.903, 18.307], [4.466, 3.277, 9.592], [3.798, 1.894, 9.141], [7.107, 2.587, 11.262], [1.128, 6.941, 14.827], [5.951, 7.834, 10.537], [9.156, 1.07, 21.264], [5.232, 9.907, 21.965], [2.172, 5.358, 18.48], [3.958, 2.764, 23.162], [5.431, 6.227, 21.652], [7.827, 1.558, 18.736], [9.331, 8.117, 20.72], [4.215, 4.371, 18.804], [9.883, 5.749, 19.67], [2.741, 3.004, 18.692], [9.212, 3.651, 18.069], [2.852, 7.79, 22.909], [0.903, 1.68, 17.455], [1.064, 4.44, 21.469], [5.325, 2.694, 21.622], [7.786, 1.027, 22.8], [0.394, 6.436, 21.452], [5.403, 0.701, 14.558], [0.381, 2.335, 19.728], [8.043, 4.956, 19.46], [2.612, 4.443, 22.772], [3.413, 9.744, 23.357], [1.115, 7.468, 19.681], [7.325, 6.629, 20.647], [10.493, 2.638, 21.729], [4.119, 0.865, 16.101], [6.031, 8.175, 22.454], [6.88, 6.015, 23.15], [3.818, 4.347, 21.127], [6.346, 4.413, 21.245], [9.688, 5.247, 13.71], [8.746, 9.548, 22.763], [1.157, 8.385, 21.999], [10.203, 5.73, 15.555], [8.829, 3.8, 20.975], [6.38, 5.946, 16.652], [0.816, 3.701, 18.217], [8.007, 7.649, 22.324], [5.665, 9.507, 19.841], [9.154, 2.697, 23.282], [8.921, 9.482, 17.876], [1.481, 2.773, 23.334], [1.582, 6.198, 23.213], [1.136, 0.781, 21.794], [2.436, 10.46, 15.581], [9.469, 7.702, 18.683], [8.174, 4.804, 15.887], [5.716, 7.786, 17.191], [10.243, 9.877, 21.201], [3.885, 7.817, 21.251], [6.001, 1.601, 17.015], [7.703, 2.825, 16.794], [6.169, 0.084, 23.54], [7.648, 4.878, 13.846], [8.056, 6.545, 17.951], [3.237, 2.553, 15.789], [8.017, 7.235, 14.599], [4.65, 8.088, 18.762], [9.658, 0.906, 18.283], [4.065, 0.169, 18.114], [7.918, 4.341, 22.648], [5.166, 2.616, 19.543], [6.449, 0.966, 21.236], [0.446, 10.15, 19.356], [0.165, 0.847, 13.209], [6.679, 2.78, 23.13], [9.31, 6.073, 22.66], [3.835, 0.968, 21.286], [4.037, 6.055, 23.171], [5.948, 0.908, 18.949], [2.711, 1.163, 22.933], [1.816, 2.815, 13.317], [4.892, 6.235, 19.472], [1.115, 1.743, 15.232], [3.502, 2.497, 12.353], [8.135, 10.019, 16.25], [2.868, 7.897, 17.777], [9.666, 10.028, 12.41], [2.293, 0.994, 19.3], [5.862, 5.479, 14.726], [4.469, 5.076, 16.902], [0.738, 4.158, 16.169], [3.805, 4.452, 14.78], [7.054, 9.038, 12.611], [9.548, 8.149, 12.572], [7.139, 2.834, 14.671], [1.056, 7.04, 12.743], [2.082, 8.559, 15.78]]}, "structure_after_r2SCAN": {"cell_angstrom": [10.5, 10.5, 29.0], "elements": "O O O Si O O O Si Si Si O O O O Si O O O O O O O O O O Si Si O O O Si Si O Si O O Si O O O Si Si Si O Si O O Si O O O O O O O O Si O Si O O Si Si O Si O Si Si O Si O O O Hf O O Hf O O Hf O O O Hf O O Hf Hf Hf O O Hf Hf O O O Hf Hf O O O O O O O Hf O Hf Hf Hf O O O O O O O Hf O O Hf O O Hf O Hf O O O Hf Hf O Hf O O O O O O O O Hf Hf O O Dy Li Li O Li Dy O O O Dy O O O Dy Li", "tags": "1001110110101101100000101001101011100010000010100111001000101100001101112212211111121222211122112122221221111212122211112211211111112121122221211111111111111111", "positions_angstrom": [[4.622, 9.922, 11.447], [8.244, 7.063, 5.46], [1.873, 1.411, 7.279], [3.496, 5.331, 11.35], [6.513, 4.549, 17.814], [2.405, 6.205, 10.448], [1.326, 9.439, 7.548], [8.036, 7.861, 13.015], [9.775, 2.689, 9.884], [7.905, 9.722, 8.755], [7.491, 3.938, 11.944], [9.821, 8.393, 6.738], [7.371, 6.541, 12.169], [2.934, 5.584, 12.811], [4.308, 3.884, 6.668], [2.465, 0.887, 11.814], [5.95, 2.951, 10.095], [9.495, 9.501, 9.085], [7.973, 9.884, 5.545], [5.726, 4.216, 5.945], [7.394, 2.097, 5.812], [3.8, 10.243, 7.773], [6.609, 1.495, 12.253], [7.485, 3.846, 7.862], [7.307, 5.836, 9.586], [7.238, 3.66, 6.249], [0.405, 1.994, 7.028], [0.501, 2.421, 10.878], [0.258, 7.225, 17.068], [1.698, 5.361, 8.015], [5.952, 2.037, 13.669], [2.68, 9.256, 8.396], [3.457, 3.803, 10.757], [2.966, 9.868, 11.454], [8.429, 1.973, 10.431], [7.784, 0.582, 7.875], [1.443, 4.853, 6.485], [3.001, 4.612, 5.974], [5.07, 5.616, 11.112], [8.394, 4.509, 5.47], [8.338, 4.94, 8.72], [3.43, 1.327, 7.669], [1.965, 6.646, 8.954], [0.536, 7.417, 9.011], [6.097, 9.303, 11.218], [4.382, 4.26, 8.272], [9.43, 4.272, 9.707], [0.031, 8.687, 8.141], [7.431, 8.528, 7.717], [2.427, 9.656, 9.923], [4.813, 3.131, 13.325], [2.298, 8.727, 12.336], [0.649, 3.451, 6.392], [0.347, 5.81, 5.681], [7.052, 10.01, 10.091], [4.195, 2.248, 6.581], [9.213, 5.822, 5.996], [9.158, 5.789, 7.623], [6.437, 6.406, 10.81], [9.852, 1.128, 6.148], [8.998, 1.554, 16.142], [1.126, 1.79, 12.248], [8.248, 0.815, 6.321], [3.086, 7.684, 8.336], [8.273, 8.459, 6.302], [10.147, 2.132, 8.424], [1.616, 7.167, 18.046], [4.47, 3.276, 9.578], [3.798, 1.894, 9.141], [7.119, 2.594, 11.173], [1.047, 7.089, 14.625], [5.895, 7.872, 10.482], [9.067, 1.314, 21.016], [5.143, 10.15, 21.717], [2.089, 5.63, 18.238], [3.869, 3.008, 22.914], [5.342, 6.471, 21.404], [7.708, 1.757, 18.489], [9.253, 8.349, 20.474], [4.124, 4.619, 18.582], [9.83, 5.952, 19.396], [2.632, 3.275, 18.509], [9.12, 3.809, 17.889], [2.763, 8.033, 22.66], [0.849, 1.91, 17.3], [0.975, 4.684, 21.221], [5.236, 2.937, 21.374], [7.697, 1.271, 22.552], [0.305, 6.68, 21.204], [5.335, 0.751, 14.408], [0.293, 2.574, 19.514], [7.976, 5.169, 19.206], [2.523, 4.686, 22.523], [3.324, 9.988, 23.109], [1.001, 7.743, 19.407], [7.262, 6.855, 20.394], [10.404, 2.882, 21.481], [4.0, 0.964, 15.907], [5.942, 8.419, 22.206], [6.791, 6.258, 22.901], [3.729, 4.591, 20.878], [6.257, 4.656, 20.997], [9.656, 5.394, 13.514], [8.657, 9.792, 22.514], [1.068, 8.628, 21.751], [10.095, 5.931, 15.377], [8.749, 4.044, 20.736], [6.325, 6.161, 16.411], [0.731, 3.98, 18.045], [7.918, 7.892, 22.075], [5.6, 9.718, 19.602], [9.065, 2.94, 23.034], [8.861, 9.729, 17.672], [1.392, 3.016, 23.086], [1.493, 6.442, 22.965], [1.047, 1.025, 21.546], [2.299, 10.621, 15.367], [9.371, 7.938, 18.442], [8.138, 4.905, 15.697], [5.638, 8.0, 16.926], [10.154, 10.121, 20.952], [3.796, 8.061, 21.002], [5.874, 1.791, 16.793], [7.606, 2.994, 16.612], [6.08, 0.328, 23.292], [7.618, 4.909, 13.685], [7.996, 6.742, 17.683], [3.153, 2.67, 15.663], [8.03, 7.326, 14.538], [4.562, 8.344, 18.481], [9.595, 1.181, 18.104], [3.957, 0.315, 17.913], [7.829, 4.584, 22.399], [5.059, 2.842, 19.294], [6.36, 1.209, 20.987], [0.375, 10.416, 19.14], [0.074, 0.963, 13.127], [6.59, 3.023, 22.882], [9.221, 6.317, 22.411], [3.746, 1.211, 21.038], [3.948, 6.299, 22.923], [5.836, 1.125, 18.723], [2.622, 1.407, 22.685], [1.791, 2.899, 13.208], [4.811, 6.492, 19.213], [0.99, 1.911, 15.118], [3.46, 2.497, 12.295], [8.088, 10.317, 16.065], [2.78, 8.13, 17.489], [9.595, 10.132, 12.342], [2.211, 1.248, 19.099], [5.85, 5.564, 14.506], [4.402, 5.303, 16.669], [0.641, 4.371, 16.004], [3.769, 4.529, 14.654], [6.981, 9.066, 12.582], [9.496, 8.249, 12.455], [7.1, 2.901, 14.502], [0.96, 7.045, 12.571], [1.964, 8.719, 15.461]]}, "notes_on_the_results": {"known_limit": "Where our DFT code holds a lanthanide's 4f shell in the core, it uses pslibrary's PAW files with an added f projector. That projector was set by agreement with VASP, so a repeat in VASP isn't wholly independent. "}, "run_times": ["melt and quench of 2 cells with the learned potential PET-MAD, 64 runs (160 atoms): 2,082 to 7,195 s each on 4 vCPUs (AMD EPYC, Intel Xeon).", "r²SCAN relaxation in our DFT code, 128 runs (160 atoms): 103 to 866 s each on 16 vCPUs (AMD EPYC, Intel Xeon).", "HSE06 single point in our DFT code, 4 runs (160 atoms): 633 to 886 s each on 16 vCPUs (AMD EPYC, Intel Xeon)."]}